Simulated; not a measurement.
{"formula": "K2MgSnS4", "space_group": "I-4", "property": "electric field gradients and quadrupole couplings", "method": {"name": "r²SCAN+rVV10", "program": "dft", "known_error": "In our tests on 74 crystals, 83 quadrupole couplings of various elements lay typically 10% from the measured ones, and within 25% four times in five, though small ones can be far off."}, "notes": ["The gradients are for atoms at rest. Vzz is the tensor's principal value of largest size. A coupling is the size of eQVzz/h, for the isotope's tabulated quadrupole moment Q (Stone, IAEA, INDC(NDS)-0833, 2021). A site's number counts its element's sites in the structure's order.", "Spin–orbit coupling is left out, which can move the gradients at and beside Sn. In our tests it moved some heavy elements' by next to nothing, and Bi's in Bi₂Se₃ by over half.", "The remaining notes are on the crystal's structure and ground state.", "The gap in r²SCAN+rVV10 is typically 20 to 30% too narrow, by our tests."], "structure": {"cell": {"a": 7.193, "c": 8.438}, "sites": [["K", "2a", 0, 0, 0], ["K", "2c", 0, 0.5, 0.25], ["Mg", "2b", 0, 0, 0.5], ["Sn", "2d", 0, 0.5, 0.75], ["S", "8g", 0.1684, 0.2648, 0.6082]], "relaxed_in": "r²SCAN+rVV10", "starting_structure": "a calculated one, made by putting other elements into a structure from the Materials Project or the Crystallography Open Database and relaxing it with the learned potential PET-OMat"}, "values": {"sites": {"K1": {"Vzz_1e21_V_per_m2": 2.84, "asymmetry": 0.0, "isotope": "39K", "quadrupole_coupling_size_MHz": 4.14, "highest_NQR_line_MHz": 2.07}, "K2": {"Vzz_1e21_V_per_m2": 0.77, "asymmetry": 0.0, "isotope": "39K", "quadrupole_coupling_size_MHz": 1.12, "highest_NQR_line_MHz": 0.561}, "Mg": {"Vzz_1e21_V_per_m2": 2.07, "asymmetry": 0.0, "Vzz_axis": "along c", "isotope": "25Mg", "quadrupole_coupling_size_MHz": 9.95, "highest_NQR_line_MHz": 2.98}, "Sn": {"Vzz_1e21_V_per_m2": 5.93, "asymmetry": 0.0}, "S": {"Vzz_1e21_V_per_m2": 13.3, "asymmetry": 0.06, "isotope": "33S", "quadrupole_coupling_size_MHz": 22.3, "highest_NQR_line_MHz": 11.2}}}, "ground_state": {"method": "r²SCAN+rVV10", "program": "dft", "energy_above_hull_meV_per_atom": 15, "magnetic_order": "none"}, "run_times": {"this_property": ["r²SCAN+rVV10 single point with electric field gradients (8 atoms, 192 k-points): 18 s on 4 vCPUs (Intel Xeon)."]}}